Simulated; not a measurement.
{"property": "adsorption energy", "adsorbate": "NH3", "adsorbate_name": "ammonia", "adsorbate_formula": "H3N", "surface": "bare NiSi(010), in the setting Pnma, whose b is the shortest axis", "series": ["Adsorption of the hydrides of C, N, O and F on bare NiSi(010), in the setting Pnma, whose b is the shortest axis, changing the element", "Adsorption of the hydrides of group 15 on bare NiSi(010), in the setting Pnma, whose b is the shortest axis, changing the element", "Adsorption of ammonia and the methylamines on bare NiSi(010), in the setting Pnma, whose b is the shortest axis, changing the number of methyl groups", "Adsorption of ammonia and the primary amines, RNH2, on bare NiSi(010), in the setting Pnma, whose b is the shortest axis, changing the group R", "Adsorption of NHx on bare NiSi(010), in the setting Pnma, whose b is the shortest axis, changing the number of H", "Adsorption of NH3 on bare silicides and aluminides, changing the compound"], "definition": "The energy of the slab with one adsorbate, less those of the relaxed clean slab and the free adsorbate, so that a negative one means binding. It has no zero-point, thermal or spin–orbit term.", "method": "Plane-wave PAW DFT, with a dipole correction and Gaussian smearing of 0.2 eV, extrapolated to none. r²SCAN+rVV10 relaxed the slabs at a cutoff of 570 eV with a shifted 2×2 mesh, and their energies are single points with a shifted 3×3 mesh. rev-vdW-DF2, vdW-DF2 and RPBE each relaxed the lowest structure and its references again, with no search of its own (so a looser form may be lower in it) and with the slab scaled to its own lattice, at 510 eV (570 for vdW-DF2). The free adsorbate is in a box, at Γ with 0.01 eV of smearing. The DFT code's cutoffs are the middle of a smooth edge, and its single points have its search for lower electronic states. The slab's runs have no spin.", "slab": "The slab was cut from the bulk crystal, with 5 atomic layers. The lowest 2 are held at the bulk's places. Its cell has 40 Ni and 40 Si, and one adsorbate on one side, which is 0.89 per nm².", "search": "The learned potential PET-MAD with D3 and another learned potential proposed poses from 208 starts and 48 further moves. DFT took a few steps in 10 trials, and went on to relax 3. The search was for the whole molecule, and didn't look for its reactions, whose products may lie much lower. Starts were put in contact, so a barrier may lie between the gas and a structure here.", "known_errors": "This sort of face wasn't checked against measurements. On others r²SCAN+rVV10 mostly bound small adsorbates too strongly, with mean errors of 23% for atoms, radicals and CO on bare metals, 31% for other molecules there and 41% on bare conducting compounds. Against the RPA on its own structures, on Cu, Ru, Mo and TiN, r²SCAN+rVV10 bound molecules more strongly by 0.42 eV on average (44%, in 38 cases), and atoms and radicals by 0.45 eV (12%, in 17). rev-vdW-DF2 did so by 21% and 13%. In 70 random cases, two searches that were at least as thorough as this one differed by over 0.05 eV in five (by up to 1.2 eV, or about 50%), and in a sixth only one of them found a minimum with the molecule whole. So a lower structure is missed in a few per cent or more. In 25 cases, 1.3 to 2 times the area moved the energy by 0.02 eV on average (1%), and 0.19 at most. On ten metallic faces two more held layers moved CO's and O's energies by 0.06 eV on average (2%), and by 0.13 at most.", "notes": ["This five-layer slab takes a (1×2) distortion of up to 0.5 Å, which is calculated and not a measured one, and an adsorbate can change it.", "The energies here count from a higher, metastable form."], "adsorption_energy_eV": {"r²SCAN+rVV10": -1.31, "rev-vdW-DF2": -1.13, "vdW-DF2": -0.74, "RPBE": -0.7}, "agreement": "The 4 functionals agree on the sign. They span 0.61 eV, or 47% of r²SCAN+rVV10's value.", "log10_of_the_desorption_rate_per_s": {"about": "Only an estimate, which takes the binding energy for the barrier. Its prefactor of 1e15 per second is assumed, and could be off by two or three powers of ten. Each 0.1 eV of error in the energy is about another, and r²SCAN+rVV10 mostly binds too strongly, so the true rate is probably higher, and may lie outside the range. A reaction may come first.", "150 °C": {"r²SCAN+rVV10": -1, "range_over_the_functionals": [-1, 7]}, "300 °C": {"r²SCAN+rVV10": 3, "range_over_the_functionals": [3, 9]}}, "in_r²SCAN+rVV10": {"geometry": {"about": "A bond here is a distance within 0.4 Å of the sum of two covalent radii, or 0.3 Å with H.", "binding": "Its N is bonded to 1 Si of the surface.", "bonds_to_the_surface": {"adsorbate N (which had bonds to 3 H) to surface Si": {"ang": [1.95], "bond_index_ICOBI": [0.54]}}, "height_of_its_lowest_N_over_the_outermost_Ni_and_Si_ang": 1.77, "its_most_changed_bonds_free_and_adsorbed_ang": {"N–H": [[1.013, 1.023], [1.013, 1.023], [1.013, 1.018]]}, "angles_free_and_adsorbed_deg": {"at its bonded N": [[106.4, 106.5, 106.5], [107.2, 109.2, 109.6]]}, "largest_move_in_the_slab_but_for_H_ang": {"Si": 0.07}, "shortest_distance_to_its_periodic_images_ang": 8.8}, "parts_of_the_energy_eV": {"straining_the_slab": 0.04, "straining_the_adsorbate": 0.02, "joining_the_two_in_those_shapes": -1.37}, "rVV10's_term_within_the_whole_eV": -0.17, "bader_charges_e": {"net_on_the_adsorbate's_atoms": -0.02, "at_its_closest_bonds_before_and_after": {"adsorbate N (which had bonds to 3 H)": [-1.05, -1.32], "surface Si": [0.27, 0.69]}}, "dipole_of_the_free_adsorbate_debye": 1.5, "work_function_clean_and_covered_eV": [4.81, 3.99], "vibrations": {"about": "Harmonic and unscaled. The slab is fixed but for atoms bonded to the adsorbate (unless 6.5 or more times as heavy as their partner), so some modes are partly the slab's. The zero-point change is with all of it fixed. The adsorbed list has only modes with over 12% of their kinetic energy on the adsorbate. Modes against the surface are rough, and those under 100 cm⁻¹ aren't listed.", "free_per_cm": [3594, 3594, 3467, 1668, 1667, 1039], "adsorbed_per_cm": [3501, 3423, 3332, 1601, 1584, 1295, 757, 741, 499, 212, 156, 110], "change_of_zero_point_energy_on_adsorption_eV": 0.12}, "other_relaxed_structures": [{"binding": "Its N is bonded to 1 Si of the surface. Within the slab 4 Ni–Si bonds opened.", "closest_bonds": ["adsorbate N (which had bonds to 3 H) to surface Si, 1.94 Å"], "energy_from_the_same_zero_eV": -1.22}, {"binding": "Its N is bonded to 1 Ni of the surface.", "closest_bonds": ["adsorbate N (which had bonds to 3 H) to surface Ni, 2.05 Å"], "energy_from_the_same_zero_eV": -1.07}], "structure": {"about": "In Å, from the slab's nearest atom, with z along the outward normal.", "cell_ang": [[10.179, 0.0, 0.0], [0.0, 11.095, 0.0], [0.0, 0.0, 24.0]], "adsorbate": ["N 0.41 -0.75 1.75", "H 0.01 -1.69 1.83", "H 0.05 -0.16 2.49", "H 1.42 -0.84 1.86"], "nearest_atoms_of_the_slab": ["Si 0.00 0.00 0.00", "Si 2.58 -2.72 0.03", "Ni 0.86 -4.12 -0.03", "Si -2.52 -2.68 0.08", "Ni 0.97 -1.66 -1.44", "Ni -1.70 1.45 -0.05", "Ni 0.89 2.19 -0.13", "Ni 3.41 1.43 -0.02", "Si 1.91 0.55 -1.43", "Ni -1.57 -1.05 -1.35", "Si -0.66 -3.27 -1.45", "Ni 3.52 -1.06 -1.39"]}}, "as_the_other_functionals_relaxed_it": {"rev-vdW-DF2": {"lattice_longer_by_percent": 0.9, "bond_from_its_N_to_Si_ang": 1.97, "clean_slab's_largest_move_from_r²SCAN+rVV10's_scaled_one_ang": 0.5}, "vdW-DF2": {"lattice_longer_by_percent": 4.0, "bond_from_its_N_to_Si_ang": 2.04, "clean_slab's_largest_move_from_r²SCAN+rVV10's_scaled_one_ang": 0.5}, "RPBE": {"lattice_longer_by_percent": 1.8, "bond_from_its_N_to_Si_ang": 2.01}}, "orbital_levels_from_the_vacuum_eV": {"about": "An empty level within 1.2 eV of the vacuum is left out.", "r²SCAN+rVV10": {"free_adsorbate": {"highest_filled": -6.49}}}, "runs_below": "They are those on the slab with its adsorbate, and any that ran out of memory. The references' had like inputs, and are left out with their warnings. The first steps were stopped after six on purpose, which the DFT code can call a failure.", "run_times": ["relaxations with a learned potential, and not DFT (84 atoms): 15 s on one shared H100.", "search for poses with the learned potential PET-MAD-S 1.6.0 and D3 (84 atoms): 1,185 s on 16 vCPUs (AMD EPYC).", "r²SCAN+rVV10 first steps from several poses in the DFT code, 3 runs (84 atoms): 449 to 901 s each on 8 vCPUs (AMD EPYC).", "r²SCAN+rVV10 relaxation (84 atoms): 183 s on 8 vCPUs (AMD EPYC).", "r²SCAN+rVV10 forces at displaced structures, for vibrations, in the DFT code (84 atoms): 2,060 s on 8 vCPUs (AMD EPYC).", "r²SCAN+rVV10 single point, 3 runs (84 atoms): 316 to 629 s each on 8 vCPUs (AMD EPYC, Intel Xeon).", "rev-vdW-DF2 relaxation (84 atoms): 231 s on 8 vCPUs (AMD EPYC).", "rev-vdW-DF2 single point (84 atoms): 81 s on 8 vCPUs (AMD EPYC).", "vdW-DF2 relaxation (84 atoms): 400 s on 8 vCPUs (AMD EPYC).", "vdW-DF2 single point (84 atoms): 102 s on 8 vCPUs (AMD EPYC).", "RPBE relaxation (84 atoms): 202 s on 8 vCPUs (AMD EPYC).", "RPBE single point (84 atoms): 96 s on 8 vCPUs (AMD EPYC)."]}